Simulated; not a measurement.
{"formula": "AgBr", "space_group": "Fm-3m", "property": "the gap and the moments in a hybrid functional", "method": {"name": "a hybrid functional, starting from the crystal as relaxed in r²SCAN", "program": "dft", "settings": {"hybrid": "B3LYP"}, "run_in": "B3LYP", "as_run": ["The DFT code calculated the crystal as relaxed in r²SCAN, with no atom moved, in B3LYP, which has 20% exact exchange at every range, with parameters fitted to molecules."], "in_general": "Bands and any moments are made self-consistent in the hybrid from the ground state's magnetic order, with atoms held and without spin–orbit coupling. The less a crystal screens, the more exact exchange it needs. In our tests against 125 nonmagnetic solids' measured gaps, HSE06 was mostly nearer where PBE0 gave under 5 eV, which averaged 0.5 too wide. PBE0 was nearer above. Beyond 6.5 eV both fell short. The DFT code gives the levels and the moments, and our own scripts find the band edges among them."}, "notes": ["The DFT code calculated the crystal as relaxed in r²SCAN, with no atom moved, in B3LYP, which has 20% exact exchange at every range, with parameters fitted to molecules."], "structure": {"cell": {"a": 5.785}, "sites": [["Ag", "4a", 0, 0, 0], ["Br", "4b", 0.5, 0.5, 0.5]], "relaxed_in": "r²SCAN", "starting_structure": "a measured one from the Crystallography Open Database"}, "values": {"band_gap_by_B3LYP_in_eV": 2.32}, "notes_on_the_results": {"notes": ["Band gap (B3LYP): 2.32 eV, indirect, from L to Γ. The least direct gap is 4.05 eV, at Γ. r²SCAN's own gap is 1.29 eV, and its least direct gap is 3.20 eV."]}, "run_times": {"this_calculation": ["B3LYP single point with band energies (2 atoms, 7×7×7 k-mesh, bands at 2 k-points): 18 s on 16 vCPUs (Intel Xeon)."]}}